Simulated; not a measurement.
{"formula": "GeSb6Te10", "space_group": "R-3m", "property": "relaxed structure and formation energy", "method": {"name": "r²SCAN+rVV10", "program": "dft", "known_error": "On layered crystals in our tests, it missed measured formation enthalpies by 0.08 eV per atom and volumes by 1.9% on average. Its competing phases and elements may have used any of our builds. Put on one zero, their energies agreed within 0.13 meV per atom in nine of ten, but about one magnetic run in fifty ended in another state."}, "notes": ["A learned potential took the relaxation's first steps, and DFT finished it. No distortion of lower symmetry was looked for, except any that an order of spins or orbitals brings, so the crystal may be unstable against one.", "A label such as Sb1 counts that element's sites, in the structure's order.", "The formation energy is relative to diamond Ge, rhombohedral Sb and trigonal Te.", "Our list of phases has no other structure of this formula, so none was compared.", "Without spin–orbit coupling, a narrow gap in r²SCAN+rVV10 of a compound of Sb, Te, Hg or Tl can be too wide as well as too narrow.", "With spin–orbit coupling a gap in r²SCAN+rVV10 is usually too narrow, so it needn't be nearer the real one than the gap without."], "caution": "Some of these results are doubtful; see the notes after them.", "structure": {"cell": {"a": 4.275, "c": 103.187}, "sites": [["Ge", "3a", 0, 0, 0], ["Sb", "6c", 0, 0, 0.236], ["Sb", "6c", 0, 0, 0.2977], ["Sb", "6c", 0, 0, 0.4691], ["Te", "6c", 0, 0, 0.052], ["Te", "6c", 0, 0, 0.1166], ["Te", "6c", 0, 0, 0.1811], ["Te", "6c", 0, 0, 0.3495], ["Te", "6c", 0, 0, 0.4142]], "relaxed_in": "r²SCAN+rVV10", "before_relaxation": {"source": "a guess, made by putting other elements into another crystal's structure, and relaxing or resizing it with learned potentials", "space_group": "R-3m", "cell": {"a": 4.292, "c": 105.91}, "sites": [["Ge", "3a", 0, 0, 0], ["Sb", "6c", 0, 0, 0.2357], ["Sb", "6c", 0, 0, 0.2986], ["Sb", "6c", 0, 0, 0.4686], ["Te", "6c", 0, 0, 0.0507], ["Te", "6c", 0, 0, 0.1164], ["Te", "6c", 0, 0, 0.1821], ["Te", "6c", 0, 0, 0.349], ["Te", "6c", 0, 0, 0.4149]]}}, "values": {"formation_energy_eV_per_atom": -0.122, "energy_above_hull_meV_per_atom": 4, "cohesive_energy_eV_per_atom": 2.82, "band_gap_eV": 0.31, "gap_is_direct": false, "least_direct_gap_eV": 0.36, "density_g_per_cm3": 6.34, "volume_Å3_per_atom": 32.02, "magnetic_order": "none", "formation_energy_with_spin_orbit_eV_per_atom": -0.114, "band_gap_with_spin_orbit_eV": 0.0, "states_at_fermi_level_with_spin_orbit_per_eV_per_atom": null, "dimensions_of_bonding": 2, "is_polar": false, "nearest_neighbours_Å": {"Ge–Te": 2.98, "Sb–Te": 2.99}, "neighbours": {"Ge": "6 Te at 2.98 Å [GeTe₆ octahedron]", "Sb1, Sb2 and Sb3": "6 Te at 2.99 to 3.18 Å [SbTe₆ octahedron, angles 85 to 92°]", "Te1, Te3 and Te5": "3 Sb at 2.99 to 3.00 Å", "Te2": "6 Sb (3 at 3.16 and 3 at 3.17 Å)", "Te4": "3 Ge at 2.98 Å and 3 Sb at 3.18 Å"}, "lowest_mixture_of_other_formulas": [{"formula": "Sb2Te3", "space_group": "R-3m", "share_of_atoms": 0.882, "formation_energy_eV_per_atom": -0.134, "structure_is_from": "the Materials Project"}, {"formula": "GeTe", "space_group": "R-3m", "share_of_atoms": 0.118, "formation_energy_eV_per_atom": -0.069, "structure_is_from": "Alexandria"}], "energy_above_that_mixture_meV_per_atom": 4}, "measured": ["Measured: density 6.512 g/cm³ (trigonal, X-ray density).", "Measured: formation enthalpy -191.51 kJ/mol (layered tetradymite-like, 298 K, silver-saturated, extrapolated from 455-505 K, EMF of galvanic cells)."], "notes_on_the_results": {"notes": ["The values with spin–orbit coupling rest on a further run, with no atom moved. All the others leave it out. Its states at the Fermi level have no value with spin–orbit coupling, since the mesh of k-points doesn't resolve so few.", "The hull is built from a list of measured and predicted phases of these elements, in the same method. Most of those were relaxed by a learned potential and then loosely by DFT, which in a few left the potential's cell as it was. Where a further search of such a phase's structure and magnetic order ended lower and lowers the hull, that result counts.", "With a gap as narrow as this crystal's, r²SCAN+rVV10 can put the wrong valley lowest, as it does in Ge.", "Through its 6 Te, Ge shares edges with 6 Ge and 6 Sb, and corners with 6 Sb. Through their 6 Te, Sb1 and Sb3 each share edges with 9 Sb, and corners with 3 Sb (Sb–Te–Sb 180°). Through its 6 Te, Sb2 shares edges with 3 Ge and 6 Sb, and corners with 3 Ge.", "The strongest bonds, judged by their lengths, form layers, and the shortest contact between those is Te–Te at 3.86 Å.", "No moments survive from a start with parallel spins.", "The band gap is indirect, from the zone-boundary point k = (0, 0, 1.5) to a point near k = (0.08, 0, 1.22). At their nearest, the two edges' k-points lie 0.13 Å⁻¹ apart. The least direct gap lies at the zone-boundary point k = (0, 0, 1.5). Here k is in the reciprocal axes of the conventional cell.", "With spin–orbit coupling any gap is at most 0.05 eV."]}, "run_times": {"relaxation_and_ground_state": ["The learned potential PET-MAD, first guess at the structure, which DFT may not use (17 atoms): 10 s on 4 vCPUs (AMD EPYC).", "r²SCAN+rVV10 single point (17 atoms, 49 k-points, spin-polarised): 10 s on 16 vCPUs (AMD EPYC).", "r²SCAN+rVV10 single point (17 atoms, 49 k-points): 11 s on 4 vCPUs (AMD EPYC).", "r²SCAN+rVV10 relaxation, 2 runs (17 atoms): 13 s (100 k-points, 4 steps) and 15 s (49 k-points, 7 steps) on 16 vCPUs (AMD EPYC).", "r²SCAN+rVV10 single point with band energies, 3 runs (17 atoms, 64 k-points): from 9 s (bands at 14 k-points) to 11 s (bands at 35 k-points) on 16 vCPUs (AMD EPYC), summing to 30 s.", "r²SCAN+rVV10+SOC single point with band energies (17 atoms, 49 k-points, bands at 9 k-points): 25 s on 16 vCPUs (AMD EPYC).", "r²SCAN+rVV10+SOC single point with density of states (17 atoms, 49 k-points, 392-point k-mesh for the density of states): 8.8 min on 16 vCPUs (Intel Xeon).", "Together these used 2.8 vCPU-hours."]}}